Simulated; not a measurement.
{"step": "Hf(N(CH3)2)3(Cp)* + H* → Hf(N(CH3)2)3* + CpH*", "abbreviations": {"CpH": "cyclopentadiene, C5H6", "Cp": "cyclopentadienyl, C5H5"}, "face": "HfSi(210)", "about": "Part of a network of reactions for the thermal atomic layer deposition of HfSi on itself. The slab was cut from the crystal at rev-vdW-DF2's lattice (a = 6.878, b = 3.778, c = 5.234 Å), and is 6.0 Å thick, with its lowest 42% of atoms held and Si outermost. In rev-vdW-DF2 it had the lowest surface energy of 39 endings of 9 low-index faces that aren't polar, each in its smallest cell, at chemical potentials midway between those of the film's equilibria with its two neighbouring solids. In rev-vdW-DF2's tests of this slab with Cl, CO and an adatom, a finer k-mesh than the energies' moved an energy of adsorption by up to 0.004 eV (0.2%), a wider cell (where the site was the same) by 0.009 eV (0.5%), and more held layers by 0.07 eV (4.1%), where the percentages are of those energies' mean size.", "method": "Plane-wave PAW DFT in our DFT code. rev-vdW-DF2 made the structures and vibrations, from starts that learned potentials proposed, and r²SCAN+rVV10, optB88-vdW and RPBE are single points on those structures. optB88-vdW is close kin to rev-vdW-DF2, so their agreement shows little, and RPBE has no dispersion, so it binds large fragments too weakly. A star marks what is adsorbed. Each fragment is alone in its cell on a clean face, where a film that grows is crowded and rough. Energies are electronic, with no zero-point energy unless they say so. The slab is Hf48Si48, with its lowest 40 atoms held, in a cell of 2.14 nm² by 25 Å, with a dipole correction. Its k-mesh is 2×2 shifted for structures and 2×2 shifted for energies, which are extrapolated from a Gaussian smearing of 0.2 eV. Each energy had a search for lower electronic states. rev-vdW-DF2's also tested for a magnet, and the other methods have spin only where it found one. Wavenumbers are with the slab held still, so by the reduced mass the stretch of a bond to one of its atoms is too low, by up to about half where that atom is much the lighter. Reactants and products are each at their lowest found, and apart, from runs that aren't among those timed here. For a metal complex that any cycle doses, a whole silane, H2, O2, O3 and N2O, that is only among the forms in which it lands from the gas. Atoms count as bonded within 1.22 times the sum of their covalent radii plus 0.1 Å, and hollows of different stacking aren't told apart.", "search": "The learned potential PET-MAD began 64 scans, and refined the lowest. Another learned potential climbed from 32 copies of the lowest tops. DFT tried 2 of the lowest paths, and a lower one may exist. Moves between sites and conformers are taken to be faster than the step. One calculator jumped between all these structures, which is the likely cause of any warning on its trajectory's energy.", "known_errors": ["Against 15 barriers of small molecules on Ru, Rh, Ir and NiAl, derived from measurements (three are those of functionals that match molecular beams, one of them RPBE), the mean absolute error was 0.41 eV (46% of the mean size) in rev-vdW-DF2, 0.50 (55%) in r²SCAN+rVV10, 0.35 (39%) in optB88-vdW and 0.16 (18%) in RPBE. On average rev-vdW-DF2 put the 7 from the gas 0.56 eV (77%) too low, the 5 splittings on the surface 0.29 eV (31%) too low and the 3 recombinations 0.28 eV (22%) too high. In rev-vdW-DF2, 29 differences between them of over 0.2 eV (0.87 on average) were 58% off, and 86% had the right sign. So rev-vdW-DF2 missed our pass mark (0.2 eV and 25%, with differences under 50% off and 85% right in sign). RPBE met it. Trends between faces are barely tested. No measured case had a halogen, a precursor or a large ligand, or was on Mo or a silicide.", "In all 26 whole reactions that were checked against tabulated enthalpies (of metal halides, carbonyls and RuO₄), all four methods put the way from the gaseous precursor to the film too far uphill, by a mean 1.6 to 1.9 eV a molecule (47% to 57% of the mean size). Their spread doesn't show this error, and how it's shared among the steps is unknown.", "A random 162 steps were searched again on PET-MAD alone, about three times as hard and from another seed. In rev-vdW-DF2 its top was over 0.1 eV lower (about 14% of a typical barrier) in 24, and that much higher in 11. Only 10 of the lower ones were converged saddles that lead to the products, and those were at most 0.5 eV lower.", "As a test of the program alone, VASP made r²SCAN+rVV10 single points on the same structures for 1099 steps of smaller fragments without spin. Its barriers differed from our DFT code's by a mean 0.004 eV (0.6% of their mean size), and by at most 0.03."], "outcome": "On the lowest proposed path DFT couldn't converge this step's saddle, so the barrier is only an estimate, which may be too high or too low. The top is no stationary point: DFT relaxed it with its reacting coordinates held where PET-MAD's path was highest, and with springs on any other bond within the adsorbate that was about to part. ", "reaction_energy_eV": {"rev-vdW-DF2": -0.93, "r²SCAN+rVV10": -0.89, "optB88-vdW": -0.79, "RPBE": -0.53, "range": "0.40 eV, 51% of their mean size (0.14 eV without RPBE)", "signs": "agree"}, "in_rev-vdW-DF2": {"apart": {"Hf(N(CH3)2)3(Cp)*": "H to 1 Hf; N to 1 Hf", "H*": "H to 2 Hf", "Hf(N(CH3)2)3*": "Hf to 3 Hf and 2 Si; N to 1 Hf (×2)", "CpH*": "C to 1 Hf (×2); C to 2 Hf; C to 1 Si"}, "at_the_top": {"bonds_to_the_slab_Å": {"Hf1–Si(s)": [3.32], "N6–Hf(s)": [2.36], "H39–Hf(s)": [2.0, 2.0]}, "own_bonds_Å": {"Hf1–N6": 2.31, "C2–N6": 1.49, "N6–C7": 1.49, "Hf1–N15": 2.04, "C11–N15": 1.45, "N15–C16": 1.47, "Hf1–N24": 2.08, "C20–N24": 1.45, "N24–C25": 1.46, "Hf1–C29": 2.53, "Hf1–C31": 2.65, "C29–C31": 1.42, "Hf1–C33": 2.65, "C31–C33": 1.41, "Hf1–C35": 2.53, "C33–C35": 1.42, "Hf1–C37": 2.45, "C29–C37": 1.42, "C35–C37": 1.43}, "bader_charge_e": -0.69, "bader_charges_e": {"Hf1": 2.23, "C2": 0.25, "N6": -1.21, "C7": 0.27, "C11": 0.33, "N15": -1.16, "C16": 0.29, "C20": 0.34, "N24": -1.15, "C25": 0.34, "C29": -0.15, "C31": -0.1, "C33": -0.12, "C35": -0.2, "C37": -0.2}, "work_function_eV": {"clean": 4.4, "with_it": 3.68}, "d_band_centre_of_the_bonded_atoms_when_clean_eV": 1.4, "largest_move_of_a_slab_atom_Å": 0.33, "wavenumbers_cm-1": "24 34 44 51 69 84 93 99 106 114 132 141 156 166 180 191 199 207 215 216 232 237 243 245 256 267 285 296 303 321 336 378 399 444 515 517 571 589 599 665 772 795 823 840 842 854 897 915 938 997 1002 1016 1040 1043 1045 1046 1057 1063 1065 1068 1077 1093 1106 1120 1121 1124 1139 1177 1217 1232 1250 1337 1353 1357 1369 1378 1384 1397 1402 1405 1408 1412 1416 1423 1427 1431 1435 1438 1441 1446 1447 1450 1456 1460 2690 2819 2838 2856 2870 2883 2885 2892 2899 2915 2931 2962 2971 2984 2989 2993 3009 3027 3028 3127 3142 3146 3155"}}, "notes": ["Hf(N(CH3)2)3(Cp)* is taken as it lands from the gas, with no full bond from its Hf to the slab. A form with one may be much lower, and may be the one in which it lands on another face.", "Whatever has over nine atoms other than H is in a wider cell than the rest. Each energy is taken against its own cell's clean slab."], "run_times": ["a search for a fragment's poses with the learned potential PET-MAD (134 atoms): 1,998 s on 16 vCPUs (AMD EPYC).", "a search for a step's saddles with the learned potential PET-MAD (135 atoms): 15,857 s on 16 vCPUs (Intel Xeon).", "rev-vdW-DF2 search for a saddle and its ends in our DFT code, with the learned potential PET-MAD choosing the steps (135 atoms): 13,803 s on 16 vCPUs (Intel Xeon).", "rev-vdW-DF2 relaxation of a slab in our DFT code (96 atoms): 89 s on 16 vCPUs (AMD EPYC).", "rev-vdW-DF2 single point on a slab in our DFT code, with a search for lower electronic states, 3 runs (96 to 135 atoms): 130 to 513 s each on 16 vCPUs (AMD EPYC, Intel Xeon).", "r²SCAN+rVV10 single point on a slab in our DFT code, with a search for lower electronic states, 2 runs (96 to 135 atoms): 272 to 327 s each on 16 vCPUs (Intel Xeon).", "optB88-vdW single point on a slab in our DFT code, with a search for lower electronic states, 2 runs (96 to 135 atoms): 138 to 179 s each on 16 vCPUs (AMD EPYC, Intel Xeon).", "RPBE single point on a slab in our DFT code, with a search for lower electronic states, 2 runs (96 to 135 atoms): 66 to 285 s each on 16 vCPUs (AMD EPYC, Intel Xeon).", "searches for saddles and their ends with a learned potential, and not DFT (135 atoms): 32 s on one shared H100.", "rev-vdW-DF2 force constants of an adsorbate by finite differences in our DFT code, 7 runs (135 atoms): 1,271 to 6,167 s each on 16 vCPUs (AMD EPYC, Intel Xeon)."]}